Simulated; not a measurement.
{"property": "formation energy and charge levels of a defect in a 2D semiconductor or insulator", "host": "monolayer SnS₂ (1T)", "formula": "SnS2", "defect": "Ag on a site of Sn beside an adatom of H", "symbol": "Ag_Sn–H_ad", "series": ["Atoms on a site of Sn, beside an adatom of H, in monolayer SnS₂, with what is put in changing", "Monolayers with Ag on the site of a cation beside H as an adatom, with the host changing"], "method": "Plane-wave PAW DFT in our DFT code, on a free-standing monolayer that repeats only in its plane, with no symmetry and no vibrations. r²SCAN+rVV10 made 117 rough relaxations in a cell of 36 sites at one k-point, from different sites, remade bonds, random moves and net spins, and from the lowest neutral shapes among 120 relaxations in a learned potential. The search had no starts from the learned potential PET-MAD. In 3,051 other cases its starts gave a neutral form over 0.1 eV (4% of a typical gap) below the other first starts' in 1.0%, and such a form of another defect in 2.4%. That test covered only neutral states. r²SCAN+rVV10 relaxed the lowest few at each charge in the main cell of 108 sites at Γ, and HSE06, which has no dispersion here, relaxed the lowest few of those, and each charge's shape at the next. r²SCAN+rVV10 also tried HSE06's lowest. rev-vdW-DF2 relaxed only r²SCAN+rVV10's lowest, or failing that HSE06's. Each of these three functionals has its own lattice, which is held. Forces were brought under 0.025 eV/Å. The charges from −2 to +2 were tried. The screened hybrid is a single point on HSE06's structure. It is r²SCAN with a share of exact exchange that follows the sheet's calculated screening, from 13% at short range to 100% at long range. Spin–orbit coupling is only in the values that name it, which are single points with any moment along the normal. Each listed charge's lowest state in the main cell was tested by our DFT code's search for lower electronic states. A charged cell is corrected to a lone defect by our own form of the dielectric-slab correction (after Komsa and others, Phys. Rev. X 4, 031044), with r²SCAN+rVV10's static polarisabilities and the far atoms' potentials.", "lab_check_and_known_error": "This kind missed its lab check for levels, sites and ionisation energies, and passed it for the type of doping. The levels were measured by tunnelling in Mo and W dichalcogenides on substrates, while these sheets are free, and are themselves uncertain by 0.1 to 0.35 eV. With spin–orbit shifts added, HSE06's one-electron levels missed 21 measured depths by 0.30 eV on average (14% of the gap, against a mark of 10%), mostly by being shallower, and ordered 87% of clearly different pairs rightly. Its charge transition levels missed 12 by 0.29 eV (15%), the screened hybrid's by 0.27 (14%), and both ordered only 55% rightly. HSE06 had the measured type of doping in 24 of 26 cases, and the site, shape or spin in 10 of 14, some of them measured on thicker crystals, and two hosts' ionisation energies missed by 3% on average. Before doubtful measurements were set aside those were 25 of 29, 10 of 15 and, for three hosts, 6%. No formation energy was checked against a measurement. In r²SCAN+rVV10, and mostly in Mo and W dichalcogenides, a cell about twice as large moved formation energies and levels by 0.02 eV on average (under 1% of the mean energy or gap), though a shallow carrier's can move by 0.2. In that functional VASP repeated 49 formation energies to 0.02 eV on average (0.7% of their mean size), and 99 levels to under 0.01 eV (0.3% of the gap). In 59 cases from across this kind, a search with three times the starts found an HSE06 state that was over 0.1 eV lower (4% of a typical gap) at 10 of 195 charges, by up to 0.85 eV, though at none in a Mo or W dichalcogenide.", "definitions": "A defect counts as named while its guests stay near their sites and no other atom leaves its own by most of a bond. Other defects of the same atoms, such as swaps, weren't searched in full. Charge transition levels are thermodynamic, between the lowest shapes and spins found at each charge, and include the weakly screened energy of charging a sheet in vacuum. Of the band gaps, only the screened hybrid's and G₀W₀'s have that energy too, so a level just beyond another method's edge (a negative depth) can be inside a free sheet's gap. The screened hybrid's depths can be a few tenths of an eV too large, as its gap is mostly wider than G₀W₀'s and lacks spin–orbit coupling. A substrate or a dielectric would narrow the gap, and make donors and acceptors shallower. A carrier spreads over the cell if its mean weight on the outer half of the atoms is over 60% of that on all. A charge that is only such a carrier isn't counted, and a method that doesn't hold a charge has no value for its levels. A defect that is positive at mid-gap acts as a donor, and one that is negative as an acceptor, while a neutral one may still be a deep trap. There two charges are given where a level lies within 0.1 eV, and a neutral defect's spread carrier counts as given up. The screening length is 2π times the in-plane polarisability. One-electron levels are Kohn–Sham eigenvalues above that method's valence band, aligned by the far atoms with no charge correction. They're among the ten bands on either side of the last filled one, less those that spread over the cell. Without spin or spin–orbit coupling each holds two electrons. HSE06's solid reservoirs have r²SCAN+rVV10's cells, which are scaled to its own minimum unless they hold layers, chains or molecules. In a limit that is rich in one of the host's elements, the monolayer sets the other's, and no further compound is considered. A method in which the monolayer is unstable against its elements has no such limits. Heights count from the bent sheet, and nearest atoms are in Å from the defect's middle, with z along the normal. Moments are Hirshfeld's. A small v is a vacancy.", "notes": ["Ag_Sn–H_ad(+1) is counted, in r²SCAN+rVV10 and the runs that start from it, with another shape. There: One Ag lies 0.06 Å along the normal and 0.08 Å sideways from a site of Sn, with 6 S at 2.42 (×4), 2.70 and 2.97 Å. One H lies 1.08 Å beyond the sheet's outer plane of atoms, leaning from its nearest atom, with 1 S at 1.35 Å. The sheet bends by 0.1 Å across the cell. The Ag and the H are 4.31 Å apart.", "In HSE06 the charge +2 isn't listed as stable, since it's the lowest only at Fermi levels where the perfect sheet itself traps carriers, or within 0.05 eV of those.", "In the screened hybrid the charge +2 is stable over less than 0.15 eV, which is within the method's error."], "host_values": {"lattice_constants_Å": {"HSE06": [3.66], "r²SCAN+rVV10": [3.655], "rev-vdW-DF2": [3.683]}, "bonds_in_HSE06_Å": {"Sn–S": [2.56]}, "band_gap_eV": {"HSE06": 2.52, "screened hybrid": 3.58, "r²SCAN+rVV10": 1.95, "rev-vdW-DF2": 1.48, "r²SCAN+rVV10 with spin–orbit coupling": 1.96, "G₀W₀ from r²SCAN, on HSE06's structure": 3.38}, "valence_band_from_the_vacuum_eV": {"HSE06": -7.44, "screened hybrid": -8.03, "r²SCAN+rVV10": -7.11, "rev-vdW-DF2": -6.95, "r²SCAN+rVV10 with spin–orbit coupling": -7.11}, "static_screening_length_in_r²SCAN+rVV10_Å": 46.2, "carriers_trapped_by_the_perfect_sheet": {"about": "In the same cells and methods, the sheet with no defect was searched for a pair of holes or of electrons that traps itself, from joined atoms and broken bonds, and in HSE06 for a single carrier, from a few distortions. A positive depth means that they are lower trapped than in the band, and a negative one that the state is metastable. No barrier to trapping was calculated, and none of this was checked against a measurement.", "states": [{"carriers": "two holes", "structure_in_HSE06": "Of the host's atoms, these have drawn together: S–S from 3.66 to 2.11 Å. Of the host's atoms, these have drawn apart: S–Sn from 2.56 to 3.73 Å and S–Sn from 2.56 to 3.74 Å. The sheet bends by 0.2 Å across the cell.", "transition": "(+2/0)", "above_the_valence_band_eV": {"HSE06": 0.08, "screened hybrid": 0.51, "r²SCAN+rVV10": -0.37}}]}, "formation_energy_eV_per_formula_unit": {"HSE06": -1.36, "r²SCAN+rVV10": -1.38, "rev-vdW-DF2": -1.11}}, "formation_energy_when_neutral_eV": {"from fcc Ag, H₂ gas and α-Sn": {"HSE06": 2.19, "r²SCAN+rVV10": 2.09, "rev-vdW-DF2": 1.8}, "on the two limits": "They are lower bounds, since a guest's own compounds with the host's elements may form first, which can raise them by several eV.", "Sn-rich, with Ag from fcc Ag and H from H₂ gas": {"HSE06": 2.19, "r²SCAN+rVV10": 2.09, "rev-vdW-DF2": 1.8}, "S-rich, with Ag from fcc Ag and H from H₂ gas": {"HSE06": 0.83, "r²SCAN+rVV10": 0.71, "rev-vdW-DF2": 0.69}}, "energy_to_part_it_into_its_two_neutral_defects_eV": {"HSE06": 2.04, "r²SCAN+rVV10": 1.75, "rev-vdW-DF2": 1.4}, "charge_with_the_Fermi_level_at_mid_gap": {"HSE06": "0", "screened hybrid": "0", "r²SCAN+rVV10": "0", "rev-vdW-DF2": "0"}, "charges_stable_within_the_gap": {"HSE06": [1, 0, -1], "screened hybrid": [2, 1, 0, -1, -2]}, "charge_transition_levels": [{"transition": "(+2/+1)", "from_the_vacuum_eV": {"HSE06": -7.38, "screened hybrid": -7.45, "r²SCAN+rVV10": -7.55, "rev-vdW-DF2": -7.4, "r²SCAN+rVV10 with spin–orbit coupling": -7.54}, "above_the_valence_band_eV": {"HSE06": 0.06, "screened hybrid": 0.58, "r²SCAN+rVV10": -0.44, "rev-vdW-DF2": -0.46, "r²SCAN+rVV10 with spin–orbit coupling": -0.43}, "below_the_conduction_band_eV": {"HSE06": 2.46, "screened hybrid": 3.01, "r²SCAN+rVV10": 2.39, "rev-vdW-DF2": 1.94, "r²SCAN+rVV10 with spin–orbit coupling": 2.39}, "notes_on_the_results": {"caution": ["In HSE06 and the screened hybrid the perfect sheet's own level for trapped holes is deeper than this one or within 0.2 eV of it, so in this step the defect holds them little better, if at all. At the charge +1, r²SCAN+rVV10 has another shape or spin than HSE06, and rev-vdW-DF2 starts from that."]}}, {"transition": "(+1/0)", "caution": "Some of these results are doubtful; see the notes after them.", "from_the_vacuum_eV": {"HSE06": -6.82, "screened hybrid": -7.06, "r²SCAN+rVV10": -6.99, "rev-vdW-DF2": -6.94, "r²SCAN+rVV10 with spin–orbit coupling": -6.98}, "above_the_valence_band_eV": {"HSE06": 0.62, "screened hybrid": 0.97, "r²SCAN+rVV10": 0.13, "rev-vdW-DF2": 0.01, "r²SCAN+rVV10 with spin–orbit coupling": 0.13}, "below_the_conduction_band_eV": {"HSE06": 1.9, "screened hybrid": 2.62, "r²SCAN+rVV10": 1.83, "rev-vdW-DF2": 1.48, "r²SCAN+rVV10 with spin–orbit coupling": 1.83}, "notes_on_the_results": {"caution": ["At the charge +1, r²SCAN+rVV10 has another shape or spin than HSE06, and rev-vdW-DF2 starts from that."]}}, {"transition": "(0/-1)", "from_the_vacuum_eV": {"HSE06": -5.61, "screened hybrid": -5.67, "r²SCAN+rVV10": -5.48, "rev-vdW-DF2": -5.43, "r²SCAN+rVV10 with spin–orbit coupling": -5.48}, "above_the_valence_band_eV": {"HSE06": 1.83, "screened hybrid": 2.35, "r²SCAN+rVV10": 1.63, "rev-vdW-DF2": 1.51, "r²SCAN+rVV10 with spin–orbit coupling": 1.63}, "below_the_conduction_band_eV": {"HSE06": 0.69, "screened hybrid": 1.23, "r²SCAN+rVV10": 0.32, "rev-vdW-DF2": -0.03, "r²SCAN+rVV10 with spin–orbit coupling": 0.32}}, {"transition": "(-1/-2)", "from_the_vacuum_eV": {"HSE06": -4.76, "screened hybrid": -4.7, "r²SCAN+rVV10": -4.48, "rev-vdW-DF2": -4.6, "r²SCAN+rVV10 with spin–orbit coupling": -4.48}, "above_the_valence_band_eV": {"HSE06": 2.69, "screened hybrid": 3.33, "r²SCAN+rVV10": 2.63, "rev-vdW-DF2": 2.34, "r²SCAN+rVV10 with spin–orbit coupling": 2.63}, "below_the_conduction_band_eV": {"HSE06": -0.16, "screened hybrid": 0.26, "r²SCAN+rVV10": -0.68, "rev-vdW-DF2": -0.86, "r²SCAN+rVV10 with spin–orbit coupling": -0.67}}], "agreement_of_the_methods": "HSE06, r²SCAN+rVV10 and rev-vdW-DF2 agree on the sign of the formation energy from the elements, and span 0.39 eV, or 18% of the largest. HSE06, screened hybrid, r²SCAN+rVV10 and rev-vdW-DF2 agree on its charge at mid-gap. From the vacuum, the 4 functionals' (+2/+1) levels span 0.17 eV, or 7% of HSE06's gap. From the vacuum, the 4 functionals' (+1/0) levels span 0.24 eV, or 10% of HSE06's gap. From the vacuum, the 4 functionals' (0/-1) levels span 0.24 eV, or 10% of HSE06's gap. From the vacuum, the 4 functionals' (-1/-2) levels span 0.28 eV, or 11% of HSE06's gap.", "states": [{"charge": 2, "method": "HSE06", "net_spin_μB": 0, "structure": "One Ag lies 0.17 Å along the normal and 0.05 Å sideways from a site of Sn, with 5 S at 2.39 (×2), 2.41 (×2) and 2.73 Å. From it, that site's other neighbours are 1 S at 3.06 Å. One H lies 1.06 Å beyond the sheet's outer plane of atoms, leaning from its nearest atom, with 1 S at 1.35 Å. Of the host's atoms, these have drawn together: S–S from 3.66 to 1.98 Å. Of the host's atoms, these have drawn apart: S–Sn from 2.56 to 3.71 Å (×2). The sheet bends by 0.2 Å across the cell. The Ag and the H are 4.41 Å apart.", "Bader_charges_e": ["Ag +0.55", "H +0.06"], "one_electron_levels_in_the_gap_eV": {"HSE06": ["1.46: empty, 79% on S, 18% on Ag"], "r²SCAN+rVV10 with spin–orbit coupling": ["0.11 (×2): filled", "0.82 (×2): empty"]}, "charge_correction_eV": 2.45, "nearest_atoms": ["Ag -1.49 0.86 -0.17", "H 1.49 -0.86 2.59", "S 0.57 -0.33 1.75", "S -2.03 2.31 1.67", "S -3.02 0.60 1.67", "S 0.40 1.80 -1.29", "S -1.36 -1.25 -1.29", "S -3.49 2.01 -1.62", "S 4.13 -0.23 1.54", "S 2.26 -3.46 1.54", "Sn 2.31 0.82 0.13", "Sn 0.45 -2.41 0.13", "Sn -3.51 4.03 -0.21", "Sn -5.24 1.02 -0.21", "Sn 0.61 4.07 -0.25", "Sn -3.22 -2.57 -0.25", "Sn 4.10 -2.37 0.07"], "next_states_found": [{"higher_by_eV": {"HSE06": 0.47}, "net_spin_μB": 2, "structure": "One Ag lies 0.30 Å along the normal and 0.10 Å sideways from a site of Sn, with 6 S at 2.47 (×2), 2.57 (×3) and 2.98 Å. One H lies 1.05 Å beyond the sheet's outer plane of atoms, leaning from its nearest atom, with 1 S at 1.35 Å. Of the host's atoms, these have drawn together: S–S from 3.66 to 2.03 Å. Of the host's atoms, these have drawn apart: S–Sn from 2.56 to 3.75 Å (×2). The Ag and the H are 4.32 Å apart."}, {"higher_by_eV": {"HSE06": 1.13}, "net_spin_μB": 0, "structure": "One Ag lies 0.05 Å along the normal from a site of Sn, with 6 S at 2.41, 2.44 (×3) and 2.47 (×2) Å. One H lies 1.27 Å beyond the sheet's outer plane of atoms, leaning from its nearest atom, with 1 S at 1.35 Å. The Ag and the H are 3.14 Å apart."}]}, {"charge": 1, "method": "HSE06", "net_spin_μB": 1, "structure": "One Ag lies 0.59 Å along the normal and 0.14 Å sideways from a site of Sn, with 5 S at 2.46 (×2), 2.57 and 2.67 (×2) Å. From it, that site's other neighbours are 1 S at 3.22 Å. One H lies 0.96 Å beyond the sheet's outer plane of atoms, leaning from its nearest atom, with 1 S at 1.35 Å. Of the host's atoms, these have drawn together: S–S from 3.66 to 2.00 Å. Of the host's atoms, these have drawn apart: S–Sn from 2.56 to 3.68 Å (×2). The Ag and the H are 4.56 Å apart.", "largest_moments_μB": ["S 0.34", "S 0.34", "Ag 0.14", "S 0.06", "S 0.06"], "Bader_charges_e": ["Ag +0.48", "H +0.04"], "one_electron_levels_in_the_gap_eV": {"HSE06": ["0.07: up, filled, 92% on S, 7% on Sn", "0.23: up, filled, 81% on S, 13% on Ag, 6% on Sn", "0.54: up, filled, 80% on S, 17% on Ag", "0.13: down, filled, 92% on S, 7% on Sn", "0.28: down, filled, 80% on S, 14% on Ag, 5% on Sn", "2.00: down, empty, 82% on S, 14% on Ag"], "r²SCAN+rVV10 with spin–orbit coupling": ["0.45: empty", "1.08: empty", "1.14: empty"]}, "charge_correction_eV": 0.62, "nearest_atoms": ["Ag -1.47 0.85 -0.70", "H 1.47 -0.85 2.34", "S 0.57 -0.33 1.48", "S -2.96 0.55 1.50", "S -1.96 2.28 1.50", "S 0.61 1.85 -1.55", "S -1.30 -1.46 -1.55", "S -3.52 2.03 -1.72", "S 4.15 -0.27 1.40", "S 2.31 -3.46 1.40", "Sn 2.36 0.79 -0.09", "Sn 0.49 -2.44 -0.09", "Sn -3.38 3.92 -0.15", "Sn -5.09 0.96 -0.15", "Sn -3.12 -2.62 -0.37", "Sn 0.70 4.01 -0.37", "Sn 4.16 -2.41 -0.04", "S 2.33 -1.35 -1.50"], "next_states_found": [{"higher_by_eV": {"HSE06": 0.26}, "net_spin_μB": 1, "structure": "One Ag lies 0.05 Å along the normal and 0.07 Å sideways from a site of Sn, with 6 S at 2.39 (×4), 2.76 and 2.99 Å. One H lies 1.09 Å beyond the sheet's outer plane of atoms, leaning from its nearest atom, with 1 S at 1.35 Å. The sheet bends by 0.2 Å across the cell. The Ag and the H are 4.34 Å apart."}, {"higher_by_eV": {"HSE06": 0.4}, "net_spin_μB": 1, "structure": "One Ag lies 0.11 Å along the normal and 0.06 Å sideways from a site of Sn, with 5 S at 2.40 (×4) and 2.74 Å. From it, that site's other neighbours are 1 S at 3.35 Å. One H lies 1.96 Å along the normal and 1.25 Å sideways from a site of Sn, with 1 S at 1.35 Å. The sheet bends by 0.2 Å across the cell. The Ag and the H are 2.50 Å apart."}]}, {"charge": 0, "method": "HSE06", "net_spin_μB": 0, "structure": "One Ag lies 0.06 Å along the normal and 0.06 Å sideways from a site of Sn, with 5 S at 2.40 (×3), 2.41 and 2.85 Å. From it, that site's other neighbours are 1 S at 3.06 Å. One H lies 1.02 Å beyond the sheet's outer plane of atoms, leaning from its nearest atom, with 1 S at 1.35 Å. The sheet bends by 0.2 Å across the cell. The Ag and the H are 4.41 Å apart.", "Bader_charges_e": ["Ag +0.58", "H +0.04"], "one_electron_levels_in_the_gap_eV": {"HSE06": ["0.38: filled, 88% on S, 8% on Ag", "1.93: empty, 74% on S, 22% on Ag"], "r²SCAN+rVV10 with spin–orbit coupling": ["0.48 (×2): filled", "1.36 (×2): empty"]}, "nearest_atoms": ["Ag 1.52 0.88 -0.05", "H -1.52 -0.88 2.61", "S -0.56 -0.32 1.85", "S -0.35 1.76 -1.24", "S 1.35 -1.19 -1.24", "S 1.56 2.87 1.30", "S 3.26 -0.09 1.30", "S 3.51 2.03 -1.74", "S -2.24 -3.44 1.58", "S -4.10 -0.22 1.58", "Sn -0.39 -2.37 0.19", "Sn -2.25 0.85 0.19", "Sn 5.12 0.91 -0.24", "Sn 3.35 3.98 -0.24", "Sn -0.33 3.99 0.03", "Sn 3.29 -2.28 0.03", "Sn -4.06 -2.34 0.12", "S -2.19 -1.27 -1.25"], "next_states_found": [{"higher_by_eV": {"HSE06": 0.11}, "net_spin_μB": 0, "structure": "One Ag lies 0.11 Å along the normal and 0.07 Å sideways from a site of Sn, with 5 S at 2.39 (×2), 2.41 (×2) and 2.83 Å. From it, that site's other neighbours are 1 S at 3.40 Å. One H lies 1.90 Å along the normal and 1.26 Å sideways from a site of Sn, with 1 S at 1.35 Å. The sheet bends by 0.3 Å across the cell. The Ag and the H are 2.48 Å apart."}, {"higher_by_eV": {"HSE06": 0.47}, "net_spin_μB": 0, "structure": "One Ag lies 1.47 Å along the normal and 0.17 Å sideways from a site of Sn, with 3 S at 2.45 Å. From it, that site's other neighbours are 3 S at 3.38, 3.40 and 3.73 Å. One H lies 0.86 Å beyond the sheet's outer plane of atoms, leaning from its nearest atom, with 1 S at 1.35 Å. Of the host's atoms, these have drawn together: S–S from 3.66 to 2.08 Å. Of the host's atoms, these have drawn apart: S–Sn from 2.56 to 3.49 Å and S–Sn from 2.56 to 3.53 Å. The sheet bends by 0.2 Å across the cell. The Ag and the H are 5.07 Å apart."}]}, {"charge": -1, "method": "HSE06", "net_spin_μB": 1, "structure": "One Ag lies 0.12 Å along the normal and 0.10 Å sideways from a site of Sn, with 5 S at 2.51 (×2), 2.55 (×2) and 2.75 Å. From it, that site's other neighbours are 1 S at 3.04 Å. One H lies 0.96 Å beyond the sheet's outer plane of atoms, leaning from its nearest atom, with 1 S at 1.35 Å. The Ag and the H are 4.38 Å apart.", "largest_moments_μB": ["Ag 0.26", "S 0.18", "S 0.18", "S 0.16", "S 0.16"], "Bader_charges_e": ["Ag +0.55", "H +0.02"], "one_electron_levels_in_the_gap_eV": {"HSE06": ["0.58: up, filled, 83% on S, 12% on Ag", "1.08: up, filled, 78% on S, 19% on Ag", "0.17: down, filled, 91% on S, 6% on Sn", "0.67: down, filled, 82% on S, 13% on Ag", "2.33: down, empty, 70% on S, 26% on Ag"], "r²SCAN+rVV10 with spin–orbit coupling": ["0.03: filled", "0.15: filled", "0.72: filled", "0.80: filled", "1.24: filled", "1.81: empty"]}, "charge_correction_eV": 0.6, "nearest_atoms": ["Ag 1.53 0.88 -0.12", "H -1.53 -0.88 2.47", "S -0.56 -0.32 1.73", "S 1.36 -1.30 -1.35", "S -0.45 1.83 -1.35", "S 1.50 2.95 1.36", "S 3.31 -0.18 1.36", "S 3.50 2.02 -1.67", "S -2.24 -3.43 1.49", "S -4.09 -0.22 1.49", "Sn -0.37 -2.37 0.07", "Sn -2.24 0.86 0.07", "Sn 5.06 0.87 -0.13", "Sn 3.29 3.95 -0.13", "Sn -0.34 3.96 0.01", "Sn 3.26 -2.28 0.01", "Sn -4.05 -2.34 0.04", "S -2.22 -1.28 -1.35"], "next_states_found": [{"higher_by_eV": {"HSE06": 0.06}, "net_spin_μB": 1, "structure": "One Ag lies 0.20 Å along the normal and 0.12 Å sideways from a site of Sn, with 5 S at 2.51 (×2), 2.56 (×2) and 2.72 Å. From it, that site's other neighbours are 1 S at 3.39 Å. One H lies 1.73 Å along the normal and 1.20 Å sideways from a site of Sn, with 1 S at 1.35 Å. The sheet bends by 0.2 Å across the cell. The Ag and the H are 2.39 Å apart."}]}, {"charge": -2, "method": "HSE06", "net_spin_μB": 0, "structure": "One Ag lies 1.37 Å along the normal from a site of Sn, with 3 S at 2.45 Å. From it, that site's other neighbours are 3 S at 3.58 Å. One H lies 0.83 Å beyond the sheet's outer plane of atoms, leaning from its nearest atom, with 1 S at 1.35 Å. The Ag and the H are 4.89 Å apart.", "Bader_charges_e": ["Ag +0.41", "H +0.01"], "one_electron_levels_in_the_gap_eV": {"HSE06": ["0.02: filled, 92% on S, 7% on Sn", "0.15 (×2): filled, 92% on S, 8% on Sn", "0.44: filled, 86% on S, 9% on Ag, 5% on Sn", "0.52: filled, 82% on S, 11% on Ag, 7% on Sn", "0.69: filled, 78% on S, 17% on Ag, 5% on Sn", "0.81: filled, 85% on S, 11% on Ag, 5% on Sn"], "r²SCAN+rVV10 with spin–orbit coupling": ["0.02 (×2): filled", "0.06 (×2): filled", "0.16 (×4): filled", "0.58 (×2): filled", "0.63 (×2): filled", "0.85 (×2): filled", "1.00 (×2): filled"]}, "charge_correction_eV": 2.36, "nearest_atoms": ["Ag 0.95 0.55 -1.47", "H -1.86 -1.08 2.18", "S -0.93 -0.54 1.38", "S 3.06 1.77 -1.69", "S 0.91 -1.89 -1.67", "S -1.18 1.73 -1.67", "S 2.81 -0.58 1.37", "S 0.90 2.72 1.37", "S -2.72 -3.68 1.35", "S -4.55 -0.52 1.35", "Sn -0.87 -2.66 -0.16", "Sn -2.74 0.58 -0.16", "Sn 4.47 0.52 -0.06", "Sn 2.68 3.61 -0.06", "Sn -0.85 3.64 -0.06", "Sn 2.72 -2.55 -0.06", "Sn -4.56 -2.63 -0.09", "S -2.75 -1.59 -1.55", "S 0.88 -3.71 1.40", "S -2.77 2.62 1.40"]}], "lowest_neutral_shapes_of_the_search": [{"method": "r²SCAN+rVV10, roughly, in the small cell", "above_the_lowest_eV": 0.0, "net_spin_μB": 0, "structure": "One Ag lies 0.06 Å along the normal and 0.07 Å sideways from a site of Sn, with 5 S at 2.42 (×4) and 2.81 Å. From it, that site's other neighbours are 1 S at 3.00 Å. One H lies 1.00 Å beyond the sheet's outer plane of atoms, leaning from its nearest atom, with 1 S at 1.35 Å. The Ag and the H are 4.36 Å apart."}, {"method": "r²SCAN+rVV10, roughly, in the small cell", "above_the_lowest_eV": 0.13, "net_spin_μB": 0, "structure": "One Ag lies 0.11 Å along the normal and 0.09 Å sideways from a site of Sn, with 5 S at 2.41 (×2), 2.43 (×2) and 2.79 Å. From it, that site's other neighbours are 1 S at 3.36 Å. One H lies 1.84 Å along the normal and 1.23 Å sideways from a site of Sn, with 1 S at 1.35 Å. The sheet bends by 0.1 Å across the cell. The Ag and the H are 2.39 Å apart."}, {"method": "r²SCAN+rVV10, roughly, in the small cell", "above_the_lowest_eV": 0.51, "net_spin_μB": 2, "structure": "One Ag lies 0.09 Å along the normal and 0.10 Å sideways from a site of Sn, with 6 S at 2.54 (×5) and 2.89 Å. One H lies 1.03 Å beyond the sheet's outer plane of atoms, leaning from its nearest atom, with 1 S at 1.35 Å. The Ag and the H are 4.24 Å apart."}, {"method": "r²SCAN+rVV10, roughly, in the small cell", "above_the_lowest_eV": 0.67, "net_spin_μB": 0, "structure": "One Ag lies 0.05 Å along the normal from a site of Sn, with 6 S at 2.42 (×2), 2.43, 2.47, 2.88 and 2.92 Å. One H lies 0.98 Å beyond the sheet's outer plane of atoms, leaning from its nearest atom, with 1 S at 1.35 Å. Of the host's atoms, these have drawn apart: S–Sn from 2.57 to 3.22 Å. The sheet bends by 0.2 Å across the cell. The Ag and the H are 2.95 Å apart."}], "run_times": ["r²SCAN+rVV10 single point in our DFT code (36 atoms): 12 s on 4 vCPUs (AMD EPYC).", "r²SCAN+rVV10 rough relaxations of the search, up to eight in turn, in our DFT code, 19 runs (37 atoms): 73 to 1,075 s each on 4 vCPUs (AMD EPYC 9755).", "relaxations with a learned potential, and not DFT (37 atoms): 8 s on one shared H100.", "r²SCAN+rVV10 single point in our DFT code, 7 runs (108 to 109 atoms): 35 to 191 s each on 16 vCPUs (AMD EPYC, AMD EPYC 9755).", "r²SCAN+rVV10 relaxation in our DFT code, 12 runs (109 atoms): 184 to 756 s each on 16 vCPUs (AMD EPYC 9755, Intel Xeon 6975P-C).", "HSE06 single point in our DFT code (108 atoms): 15 s on one H200.", "HSE06 relaxation in our DFT code, 19 runs (109 atoms): 14 to 36 s each on one H100.", "HSE06 search for a lower electronic state in our DFT code, 6 runs (109 atoms): 39 to 56 s each on one H100.", "r²SCAN+rVV10 search for a lower electronic state in our DFT code, 6 runs (109 atoms): 366 to 456 s each on 16 vCPUs (AMD EPYC 9755, Intel Xeon Platinum 8488C).", "screened hybrid single point in our DFT code (108 atoms): 28 s on one H200.", "screened hybrid single point with a search for a lower electronic state in our DFT code, 5 runs (109 atoms): 53 to 122 s each on one H100.", "rev-vdW-DF2 single point in our DFT code (108 atoms): 37 s on 16 vCPUs (AMD EPYC).", "rev-vdW-DF2 relaxation with a search for a lower electronic state in our DFT code, 5 runs (109 atoms): 169 to 437 s each on 16 vCPUs (AMD EPYC 9755).", "r²SCAN+rVV10 spin–orbit single point in our DFT code (108 atoms): 14 s on one H200.", "r²SCAN+rVV10 spin–orbit single point with a search for a lower electronic state in our DFT code, 5 runs (109 atoms): 19 to 32 s each on one H100."]}